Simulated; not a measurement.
{"material": "amorphous SiO₂/largely crystalline HfO₂ with an oxide layer of 75% Al and 25% Y", "family": "dipole layers between amorphous silica and largely crystalline hafnia", "design": {"dopant": "Al", "codopant": "Y", "share": 25}, "added_cations_1e14_per_cm2": {"Al": 5.44, "Y": 1.81}, "method": "Learned potentials made this structure. NEP89 quenched the two films, and PET-MAD relaxed them, and then, with every mass set to 25 u, melted the middle of the stack at 5000 K, held it at 3200 K for 4.5 ps, cooled it to 1400 K in 9 ps and then to 100 K, and relaxed it. r²SCAN at 500 eV (PAW, Γ point, dipole correction) then relaxed it for up to 12 steps, towards 0.12 eV/Å. Atoms tagged 0 stayed where the potentials put them, and those tagged 2 moved as one body. The undoped stacks' and crystalline oxides' values were calculated beforehand in the DFT code, with the same PAW files. A threshold shift is the vacuum step of a blank, which is the same stack with a layer of HfO₂, less this stack's.", "check_against_measurements": "This method missed its check: for six elements, differences between mean shifts were 0.32 V off, where 0.25 was allowed and predicting no change gives 0.44. That supports a large change's direction, and not its size. The other quantities are unchecked. Measured with Al alone, in other stacks: +40 mV for each 10¹⁴/cm² (Suarez-Segovia et al., IEEE Electron Device Letters), and +0.12 V for 0.56 nm of its oxide (Zheng et al., IEEE Transactions on Electron Devices, 2022). Measured with Y alone, in other stacks: −0.14 V for 0.1 nm of its oxide, and −0.22 V for 0.7 nm (Zheng et al., IEEE Transactions on Electron Devices, 2022).", "limits": "There is no silicon channel, gate metal or fixed charge, and the layer was put at the interface by hand. The potentials have no explicit long-range electrostatics. PET-MAD's energies favour large dipoles more than r²SCAN's do, so it probably exaggerates differences between layers. The slab's free faces can set its gap. The melt's height is fixed by an assumed volume for each oxide, which the added thickness mostly repeats.", "note": "This is one small glass. Its step scatters from glass to glass by 0.6 to 1.2 V, depending on the layer, so only the mean of many is a prediction. A state's shares are as the DFT code divides it among the atoms, and another division would give other shares.", "zero_of_the_shifts": "The blank only adds HfO₂ to HfO₂, which should shift nothing, yet its vacuum step lies 0.26 ± 0.05 V from that of the stack with no layer, for an unknown cause. So the zero of these shifts is unsure by about that much, and those from the blank were mostly more negative than the measured ones. This layer's mean shift is negative from the blank and positive from the stack with no layer, so the calculation doesn't show which way it moves a threshold.", "threshold_shift_of_all_cells_V": {"mean": -0.074, "standard_error": 0.081, "cells": 128, "mean_from_the_stack_with_no_layer": 0.19}, "r2SCAN": {"vacuum_step_hafnia_less_silica_eV": -1.153, "slab_gap_eV": 4.209, "highest_filled_state_shares": {"Si": 0.03, "O": 0.96, "Hf": 0.0, "Al": 0.01, "Y": 0.0}, "lowest_empty_state_shares": {"Si": 0.0, "O": 0.39, "Hf": 0.6, "Al": 0.0, "Y": 0.0}, "threshold_shift_V": -0.759, "largest_force_left_eV_per_angstrom": 0.067, "dopants": {"Al": {"effective_coordination_number": 4.31, "oxygen_bond_angstrom": 1.802, "share_of_its_oxygens_on_Si": 0.36, "share_of_its_oxygens_on_Hf": 0.64}, "Y": {"effective_coordination_number": 5.46, "oxygen_bond_angstrom": 2.265, "share_of_its_oxygens_on_Si": 0.36, "share_of_its_oxygens_on_Hf": 0.64}}, "Si_O_Si_bridges": 43, "oxygens_on_one_Si": 10, "O_O_bonds": 0}, "structure_from_the_learned_potentials": {"cell_angstrom": [10.5, 10.5, 28.0], "elements": "Si Si O O O O Si Si O Si Si Si O O Si O O O O O Si Si Si O Si Si O O Si Si O Si O O O O O Si Si O O O O O O O O O O O Si O Si O O O Si O O O Si O O O O O O O O Si Si O O O O O O O O Hf Hf O Hf Hf O O Hf O O Hf Hf O O O Hf O O O O O O O Hf O O Hf Hf Hf Hf O O Hf Hf O O O Hf Hf O O O O O O Hf O O Hf Hf O O O O Hf O O Hf O O O Hf O Hf O Al O Y Al O Al O Al O O O Al O O Al O Y O O O", "tags": "01010001011101111101010101100000111011110001101110110101101000011001101012222211222222211221121212121111111222211221222111212212121221111122111111111111111111111111", "positions_angstrom": [[0.085, 1.847, 6.098], [1.045, 8.116, 9.134], [5.733, 1.923, 8.761], [1.597, 1.84, 10.96], [9.48, 2.924, 5.467], [9.494, 8.159, 6.038], [8.336, 3.964, 6.094], [1.877, 7.902, 11.981], [6.788, 7.422, 5.808], [3.271, 1.729, 10.948], [6.939, 1.201, 9.516], [5.13, 9.599, 10.28], [6.843, 3.628, 5.519], [4.292, 5.095, 13.283], [4.666, 6.579, 12.713], [1.596, 5.636, 14.366], [5.779, 6.324, 11.527], [1.541, 8.879, 13.189], [8.656, 5.58, 5.99], [7.887, 7.398, 12.619], [0.212, 9.227, 6.389], [0.31, 2.746, 11.352], [4.4, 2.756, 8.366], [1.631, 1.179, 14.117], [8.275, 7.118, 6.47], [8.749, 7.19, 9.545], [1.493, 8.691, 10.583], [4.267, 8.167, 5.027], [3.259, 9.254, 5.777], [3.869, 7.798, 8.145], [1.657, 8.867, 5.666], [5.261, 3.991, 5.78], [3.538, 3.229, 15.102], [8.15, 5.942, 10.377], [0.936, 6.571, 11.982], [4.216, 2.88, 5.155], [5.955, 9.137, 11.643], [4.573, 4.438, 14.756], [7.324, 5.913, 11.78], [3.658, 2.88, 9.81], [1.594, 2.156, 5.549], [10.28, 0.24, 5.902], [2.362, 7.375, 8.573], [4.656, 8.259, 9.493], [9.798, 1.774, 12.394], [8.092, 7.309, 8.09], [8.37, 1.426, 8.838], [3.96, 0.247, 10.514], [7.527, 4.579, 12.563], [3.715, 9.208, 7.348], [8.158, 1.22, 12.333], [8.331, 8.526, 10.362], [5.203, 6.975, 5.706], [2.786, 4.325, 17.418], [8.313, 3.641, 7.675], [7.243, 1.655, 11.079], [7.556, 8.803, 11.754], [0.012, 2.103, 7.7], [10.342, 7.048, 9.343], [4.516, 6.73, 7.146], [3.172, 1.799, 5.826], [5.078, 5.465, 5.081], [3.427, 1.845, 7.437], [0.634, 3.977, 12.357], [9.936, 3.18, 10.031], [3.462, 0.288, 5.27], [4.916, 3.97, 7.393], [3.763, 2.04, 12.424], [6.398, 10.19, 9.442], [9.313, 2.744, 8.568], [0.599, 5.464, 13.113], [0.502, 9.185, 8.008], [9.692, 2.593, 15.426], [4.108, 4.298, 21.16], [1.631, 2.542, 22.918], [4.44, 6.047, 22.972], [9.69, 2.54, 22.973], [1.631, 6.045, 22.919], [10.115, 7.454, 15.67], [9.209, 6.269, 17.722], [2.997, 9.544, 21.445], [6.88, 9.546, 22.917], [5.585, 7.793, 22.547], [0.334, 4.29, 22.548], [4.108, 0.795, 21.161], [1.58, 7.795, 20.959], [0.333, 7.791, 22.546], [2.345, 9.548, 19.129], [5.356, 7.42, 13.903], [0.336, 0.79, 22.548], [8.248, 9.543, 21.445], [0.297, 2.741, 18.635], [5.191, 4.577, 17.979], [9.36, 0.792, 21.16], [4.115, 2.776, 17.765], [6.83, 7.791, 20.959], [4.25, 0.514, 14.848], [1.631, 9.543, 22.918], [10.238, 8.186, 18.035], [6.882, 6.046, 22.919], [7.672, 6.144, 15.368], [10.389, 0.435, 17.672], [6.861, 4.108, 18.87], [5.538, 2.455, 19.221], [5.27, 9.704, 18.703], [1.501, 7.688, 18.822], [1.36, 4.46, 18.784], [2.996, 6.047, 21.445], [5.583, 0.793, 22.547], [4.439, 9.544, 22.972], [6.878, 2.543, 22.917], [3.922, 10.104, 16.713], [9.281, 9.342, 16.587], [9.691, 6.041, 22.97], [1.58, 4.294, 20.962], [0.222, 5.145, 16.932], [8.247, 2.541, 21.446], [8.247, 6.042, 21.445], [4.437, 2.547, 22.973], [7.767, 7.848, 17.354], [2.763, 2.606, 19.364], [5.129, 7.133, 17.767], [9.358, 4.289, 21.161], [8.076, 2.35, 19.19], [2.997, 2.546, 21.445], [6.83, 0.793, 20.961], [2.776, 1.216, 17.311], [5.582, 4.295, 22.548], [9.282, 2.239, 17.414], [6.827, 4.295, 20.962], [7.753, 6.022, 19.256], [1.58, 0.796, 20.96], [9.358, 7.792, 21.158], [6.5, 8.081, 18.905], [5.555, 9.148, 16.065], [2.846, 6.065, 19.33], [6.602, 0.741, 18.755], [7.985, 8.818, 14.993], [4.109, 7.796, 21.158], [9.69, 9.541, 22.972], [1.486, 0.934, 18.796], [0.118, 6.04, 19.245], [6.007, 7.24, 15.766], [7.838, 9.621, 19.352], [3.833, 5.856, 17.535], [8.264, 4.159, 17.368], [6.487, 0.383, 15.135], [1.457, 9.886, 14.561], [4.476, 5.744, 15.783], [3.316, 1.806, 14.094], [2.274, 6.924, 17.074], [1.082, 6.311, 15.876], [5.418, 1.267, 17.022], [7.943, 0.605, 16.953], [3.421, 7.384, 12.037], [10.392, 1.459, 14.306], [6.01, 3.757, 15.014], [8.277, 10.098, 12.396], [8.761, 7.219, 14.42], [2.304, 9.35, 15.954], [8.04, 4.072, 14.566], [10.235, 10.31, 14.967], [7.663, 1.717, 13.764], [9.614, 5.733, 13.712]]}, "structure_after_r2SCAN": {"cell_angstrom": [10.5, 10.5, 28.0], "elements": "Si Si O O O O Si Si O Si Si Si O O Si O O O O O Si Si Si O Si Si O O Si Si O Si O O O O O Si Si O O O O O O O O O O O Si O Si O O O Si O O O Si O O O O O O O O Si Si O O O O O O O O Hf Hf O Hf Hf O O Hf O O Hf Hf O O O Hf O O O O O O O Hf O O Hf Hf Hf Hf O O Hf Hf O O O Hf Hf O O O O O O Hf O O Hf Hf O O O O Hf O O Hf O O O Hf O Hf O Al O Y Al O Al O Al O O O Al O O Al O Y O O O", "tags": "01010001011101111101010101100000111011110001101110110101101000011001101012222211222222211221121212121111111222211221222111212212121221111122111111111111111111111111", "positions_angstrom": [[0.085, 1.847, 6.098], [1.02, 8.088, 9.103], [5.733, 1.923, 8.761], [1.527, 1.8, 10.891], [9.48, 2.924, 5.467], [9.494, 8.159, 6.038], [8.336, 3.964, 6.094], [1.743, 7.831, 11.922], [6.788, 7.422, 5.808], [3.206, 1.712, 10.894], [6.936, 1.173, 9.468], [5.109, 9.611, 10.23], [6.843, 3.628, 5.519], [4.094, 4.956, 13.103], [4.505, 6.43, 12.531], [1.42, 5.6, 14.266], [5.639, 6.212, 11.354], [1.466, 8.794, 13.148], [8.656, 5.58, 5.99], [7.727, 7.311, 12.516], [0.212, 9.227, 6.389], [0.249, 2.696, 11.318], [4.4, 2.756, 8.366], [1.407, 1.124, 14.036], [8.275, 7.118, 6.47], [8.75, 7.134, 9.528], [1.392, 8.679, 10.558], [4.267, 8.167, 5.027], [3.259, 9.254, 5.777], [3.869, 7.798, 8.145], [1.657, 8.867, 5.666], [5.261, 3.991, 5.78], [3.344, 3.139, 15.039], [8.104, 5.879, 10.314], [0.734, 6.547, 11.906], [4.216, 2.88, 5.155], [5.914, 9.146, 11.602], [4.355, 4.359, 14.606], [7.187, 5.834, 11.658], [3.631, 2.878, 9.794], [1.594, 2.156, 5.549], [10.28, 0.24, 5.902], [2.362, 7.375, 8.573], [4.652, 8.248, 9.487], [9.696, 1.747, 12.33], [8.092, 7.309, 8.09], [8.376, 1.411, 8.818], [3.934, 0.249, 10.459], [7.358, 4.504, 12.456], [3.715, 9.208, 7.348], [8.081, 1.156, 12.273], [8.328, 8.468, 10.341], [5.203, 6.975, 5.706], [2.411, 4.291, 17.198], [8.313, 3.641, 7.675], [7.171, 1.608, 11.036], [7.503, 8.759, 11.696], [0.012, 2.103, 7.7], [10.337, 6.988, 9.282], [4.516, 6.73, 7.146], [3.172, 1.799, 5.826], [5.078, 5.465, 5.081], [3.427, 1.845, 7.437], [0.558, 3.924, 12.314], [9.896, 3.198, 10.019], [3.462, 0.288, 5.27], [4.916, 3.97, 7.393], [3.639, 2.013, 12.389], [6.385, 10.163, 9.375], [9.313, 2.744, 8.568], [0.423, 5.416, 13.023], [0.502, 9.185, 8.008], [9.48, 2.544, 15.343], [3.665, 4.252, 20.954], [1.189, 2.496, 22.712], [3.998, 6.002, 22.766], [9.247, 2.494, 22.767], [1.189, 5.999, 22.713], [9.856, 7.451, 15.489], [8.824, 6.203, 17.509], [2.555, 9.498, 21.239], [6.438, 9.5, 22.711], [5.143, 7.748, 22.341], [-0.109, 4.244, 22.342], [3.665, 0.75, 20.955], [1.137, 7.749, 20.753], [-0.11, 7.745, 22.34], [1.973, 9.497, 18.973], [5.209, 7.267, 13.712], [-0.107, 0.745, 22.342], [7.806, 9.497, 21.239], [-0.073, 2.683, 18.465], [4.806, 4.556, 17.796], [8.917, 0.746, 20.954], [3.734, 2.735, 17.522], [6.388, 7.745, 20.754], [3.948, 0.382, 14.696], [1.189, 9.497, 22.712], [9.856, 8.135, 17.861], [6.439, 6.0, 22.713], [7.47, 6.081, 15.278], [10.041, 0.375, 17.506], [6.466, 4.058, 18.665], [5.148, 2.417, 18.988], [4.879, 9.658, 18.5], [1.119, 7.647, 18.626], [0.983, 4.416, 18.568], [2.554, 6.001, 21.239], [5.14, 0.748, 22.341], [3.997, 9.498, 22.766], [6.435, 2.497, 22.711], [3.646, 10.003, 16.61], [8.964, 9.299, 16.407], [9.248, 5.995, 22.764], [1.138, 4.248, 20.756], [-0.155, 5.101, 16.713], [7.804, 2.495, 21.24], [7.805, 5.996, 21.239], [3.995, 2.501, 22.767], [7.403, 7.803, 17.158], [2.375, 2.58, 19.146], [4.743, 7.112, 17.565], [8.915, 4.244, 20.955], [7.678, 2.292, 19.009], [2.555, 2.5, 21.239], [6.387, 0.747, 20.755], [2.458, 1.136, 17.131], [5.14, 4.249, 22.342], [8.922, 2.167, 17.274], [6.385, 4.249, 20.756], [7.342, 5.982, 19.04], [1.138, 0.75, 20.754], [8.916, 7.747, 20.952], [6.13, 8.024, 18.708], [5.266, 9.069, 15.87], [2.447, 6.008, 19.139], [6.218, 0.699, 18.549], [7.706, 8.755, 14.8], [3.666, 7.75, 20.952], [9.247, 9.495, 22.766], [1.141, 0.886, 18.596], [-0.272, 5.98, 19.033], [5.746, 7.176, 15.605], [7.432, 9.573, 19.15], [3.468, 5.814, 17.321], [7.896, 4.079, 17.181], [6.169, 0.317, 14.946], [1.234, 9.825, 14.48], [4.202, 5.681, 15.593], [3.082, 1.729, 14.008], [1.927, 6.862, 16.909], [0.758, 6.265, 15.713], [5.082, 1.198, 16.824], [7.603, 0.545, 16.767], [3.258, 7.242, 11.886], [10.18, 1.411, 14.235], [5.795, 3.692, 14.856], [8.26, 10.044, 12.311], [8.522, 7.152, 14.282], [1.989, 9.274, 15.915], [7.842, 4.006, 14.477], [9.999, 10.247, 14.823], [7.543, 1.626, 13.694], [9.43, 5.649, 13.618]]}, "run_times": ["melt and quench of 2 cells with the learned potential PET-MAD, 64 runs (164 atoms): 2,008 to 5,995 s each on 4 vCPUs (AMD EPYC, Intel Xeon).", "r²SCAN relaxation, 128 runs (164 atoms): 88 to 833 s each on 16 vCPUs (AMD EPYC, Intel Xeon).", "HSE06 single point, 4 runs (164 atoms): 411 to 614 s each on 16 vCPUs (AMD EPYC)."]}